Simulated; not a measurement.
{"series": "Fluorite oxides with 4 Sc on cation sites and 2 anion vacancies, in a cell of 32 formula units, stress-free", "what_changes": "the host", "about": "These values are gathered from the members' own records, and the series may have further members that aren't given here. A pair of members is compared in the methods that have both. The methods disagree on it if two put it in opposite orders, each by more than any stated margin, and it's otherwise too close to tell if one is within that margin. Signs are counted likewise. A percentage is null where the mean size is within the margin. Agreement between methods doesn't show that they're right.", "quantities": [{"quantity": "the monoclinic (P2₁/c) phase's energy over the polar phase's, in meV per formula unit"}, {"quantity": "the tetragonal (P4₂/nmc) phase's energy over the polar phase's, in meV per formula unit"}, {"quantity": "the polar phase's gap, in eV", "methods_and_checks": ["DFT, from structures that the learned potential PET-MAD proposed. Each semilocal functional has its own relaxations, and any other method is a single point on those of r²SCAN+rVV10. The gap counts a defect's level. The nearest checks against measurements follow. The HSE06 gap, against a film of Hf0.5Zr0.5O2: 6% too high on 1 value (mark 10%). This met our marks."], "members": [{"member": "Hf0.5Zr0.5O2", "r²SCAN+rVV10": 4.1, "r²SCAN": 4.12, "PBEsol": 3.65, "LDA": 3.69, "HSE06": 5.25}, {"member": "HfO2", "r²SCAN+rVV10": 4.3, "r²SCAN": 4.36, "PBEsol": 3.81, "LDA": 3.79, "HSE06": 5.41}, {"member": "ZrO2", "note": "Its own record lists a doubt. The cell that is listed as the polar phase is strongly distorted, and lies 25% of the way to the tetragonal phase.", "r²SCAN+rVV10": 4.06, "r²SCAN": 4.09, "PBEsol": 3.61, "LDA": 3.68, "HSE06": 5.19}, {"member": "Hf0.75Zr0.25O2", "r²SCAN+rVV10": 4.24, "r²SCAN": 4.29, "PBEsol": 3.79, "LDA": 3.73, "HSE06": 5.4}, {"member": "Hf0.25Zr0.75O2", "r²SCAN+rVV10": 4.07, "r²SCAN": 4.1, "PBEsol": 3.62, "LDA": 3.68, "HSE06": 5.21}], "agreement": {"margin": 0.03, "all methods": {"on_each_member's_sign": {"agree": 5, "disagree": 0}, "on_each_pair's_order": {"agree": 6, "disagree": 0, "too_close_to_tell": 4}}, "r²SCAN against r²SCAN+rVV10": {"on_each_member's_sign": {"agree": 5, "disagree": 0}, "on_each_pair's_order": {"agree": 7, "disagree": 0, "too_close_to_tell": 3}, "mean_difference": 0.038, "mean_absolute_difference_as_percent_of_the_mean_size": 0.9, "mean_absolute_difference_in_changes_between_members_as_percent_of_their_mean_size": 15.4}, "PBEsol against r²SCAN+rVV10": {"on_each_member's_sign": {"agree": 5, "disagree": 0}, "on_each_pair's_order": {"agree": 7, "disagree": 0, "too_close_to_tell": 3}, "mean_difference": -0.458, "mean_absolute_difference_as_percent_of_the_mean_size": 11.0}, "LDA against r²SCAN+rVV10": {"on_each_member's_sign": {"agree": 5, "disagree": 0}, "on_each_pair's_order": {"agree": 7, "disagree": 0, "too_close_to_tell": 3}, "mean_difference": -0.44, "mean_absolute_difference_as_percent_of_the_mean_size": 10.6, "mean_absolute_difference_in_changes_between_members_as_percent_of_their_mean_size": 58.5}, "HSE06 against r²SCAN+rVV10": {"on_each_member's_sign": {"agree": 5, "disagree": 0}, "on_each_pair's_order": {"agree": 7, "disagree": 0, "too_close_to_tell": 3}, "mean_difference": 1.14, "mean_absolute_difference_as_percent_of_the_mean_size": 27.4, "mean_absolute_difference_in_changes_between_members_as_percent_of_their_mean_size": 18.5}}}, {"quantity": "the barrier to uniform reversal by the tetragonal structure, in meV per formula unit"}, {"quantity": "the barrier to uniform reversal across the cation planes, in meV per formula unit"}, {"quantity": "the barrier on the lowest free path found, in meV per formula unit"}, {"quantity": "the polarisation that reverses by the tetragonal structure, in μC/cm²", "methods_and_checks": ["DFT, from structures that the learned potential PET-MAD proposed. Each semilocal functional has its own relaxations, and any other method is a single point on those of r²SCAN+rVV10. The nearest checks against measurements follow, for r²SCAN+rVV10. The polarisation by the tetragonal route, against spontaneous ones inferred from Y-doped HfO2 films: 12% off on 3 values (mark 20%). This met our marks. That polarisation, against √3 times the remanent one of (111) HfO2 films with Ce, Y or Zr: 2.1 times as large on 5 values (mark 20%); the changes are 46% off; 2 of 2 go the right way. This missed our marks. A remanent value counts only the part of a film that is polar and switches."], "members": [{"member": "Hf0.5Zr0.5O2", "r²SCAN+rVV10": 41.7, "r²SCAN": 40.6, "PBEsol": 42.3, "LDA": 41.6}, {"member": "HfO2", "r²SCAN+rVV10": 43.2, "r²SCAN": 42.2, "PBEsol": 43.9, "LDA": 45.6}, {"member": "ZrO2", "note": "Its own record lists a doubt. The cell that is listed as the polar phase is strongly distorted, and lies 25% of the way to the tetragonal phase. In LDA, the reversed state of the route by the tetragonal structure relaxed to a structure nearer to the tetragonal phase.", "r²SCAN": 38.7, "PBEsol": 41.0}, {"member": "Hf0.75Zr0.25O2", "r²SCAN+rVV10": 42.3, "r²SCAN": 41.2, "PBEsol": 42.9, "LDA": 42.2}, {"member": "Hf0.25Zr0.75O2", "r²SCAN+rVV10": 41.1, "r²SCAN": 39.9, "PBEsol": 41.8, "LDA": 40.2}]}, {"quantity": "the polarisation that reverses across the cation planes, in μC/cm²", "methods_and_checks": ["DFT, from structures that the learned potential PET-MAD proposed. Each semilocal functional has its own relaxations, and any other method is a single point on those of r²SCAN+rVV10. The nearest checks against measurements follow, for r²SCAN+rVV10. The polarisation by the tetragonal route, against spontaneous ones inferred from Y-doped HfO2 films: 12% off on 3 values (mark 20%). This met our marks. That polarisation, against √3 times the remanent one of (111) HfO2 films with Ce, Y or Zr: 2.1 times as large on 5 values (mark 20%); the changes are 46% off; 2 of 2 go the right way. This missed our marks. A remanent value counts only the part of a film that is polar and switches."], "members": [{"member": "Hf0.5Zr0.5O2", "r²SCAN+rVV10": 73.2, "r²SCAN": 73.5, "PBEsol": 72.9, "LDA": 76.0}, {"member": "HfO2", "r²SCAN+rVV10": 69.9, "r²SCAN": 70.4, "PBEsol": 69.4, "LDA": 69.7}, {"member": "ZrO2", "note": "Its own record lists a doubt. The cell that is listed as the polar phase is strongly distorted, and lies 25% of the way to the tetragonal phase. In LDA, the reversed state of the route across the cation planes relaxed to a structure nearer to the tetragonal phase.", "r²SCAN": 75.3, "PBEsol": 74.5}, {"member": "Hf0.75Zr0.25O2", "r²SCAN+rVV10": 72.9, "r²SCAN": 73.1, "PBEsol": 72.6, "LDA": 75.8}, {"member": "Hf0.25Zr0.75O2", "r²SCAN+rVV10": 73.4, "r²SCAN": 73.8, "PBEsol": 73.1, "LDA": 77.2}]}]}